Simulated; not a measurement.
{"kind": "a ferroelectric domain wall's energy and its barrier to moving", "material": "HfO₂", "phase": "the polar orthorhombic phase (Pca2₁), with its long axis a, its polar and spacer layers of oxygen stacked along b, and its polar axis c. Its non-polar parent is taken as the cubic fluorite", "condition": "a bulk crystal strained across its polar axis, by 0% along a and −3% along b, with c relaxed, as in a film", "wall": "180° wall on (010), with the tetragonal pattern reversed and the polar layers in register, which is locally Pbca", "domains": "B is A under the operation (a,b,−c) about a cation's site of the cubic fluorite. The tetragonal pattern is the oxygen columns' alternating shift along a.", "route": "As the wall moves, the threefold oxygens pass through the cations' plane, into the next tetrahedron along c. A layer that is half switched shears towards the monoclinic phase, and isn't counted as a form of this wall.", "method": "Plane-wave PAW DFT at 0 K, with no applied field and no zero-point energy, in our DFT code, whose builds are named with the runs below. The main method is r²SCAN+rVV10, on whose forces the structures were relaxed. The periodic cell has 132 sites and two walls, and is 54 Å long. Its first two vectors are the single domain's, and its third was free, under that domain's own stress, so that the energies are enthalpies. The two domains were joined at a plane and relaxed, from 1 start. The learned potential PET-MAD then relaxed 15 shaken or shifted copies of one wall, and found no other low form that passed our tests, which bar a sheared one. The step is a climbing elastic band of 7 images, on which one wall moves by 4.87 Å to its next like place, everywhere at once. PET-MAD relaxed 4 starting paths, and DFT 1 of them, with steps that the potential proposed. The barrier counts from the wall's own form, and a band can pass a monoclinic layer that lies lower than its images show. For those starts and steps, a rough term for long-range electric fields was added to the potential. All that was done again in r²SCAN and PBEsol, each from its own relaxed crystal. The values in LDA and HSE06 are single points on the main method's structures, stretched to each one's own lattice, which tend to agree better than separate relaxations would. Our DFT code's energies are on a 4×4×1 k-mesh through Γ, where the relaxations had it shifted, at a cutoff of 540 eV (510 in HSE06). Its search for lower electronic states was on for each of those points, which were closed shells, without spin. A real wall moves far more easily, by small nuclei and with the help of heat.", "numerical_checks": "In a few early wurtzites and PbTiO₃, VASP's wall energies and barriers on the same structures lay within 3% of these. In 19 walls a search three times as wide changed no energy by over 0.1%, and lowered no barrier by over 3.4 mJ/m² (7%). In short cells of 17 wurtzites and PbTiO₃ the RPA's wall energies lay 3 to 14% over r²SCAN's, and its barriers within 9%. In AgI, CuI and CuBr its energies were 25 to 290% higher, and its barriers up to 41%. In nine fluorites its energies lay within 3%, but for the Pbca wall's, which were about 10 mJ/m² (35 to 71%) lower, and its barriers were up to 54% higher. In longer cells GaN's values moved by under 1%, and the energy and barrier of PbTiO₃'s 90° wall by 1.5 and 11%.", "series": ["The 180° wall on (010), with the tetragonal pattern reversed and the polar layers in register, which is locally Pbca, moving so that the threefold oxygens pass through the cations' plane, into the next tetrahedron along c, in bulk HfO₂ that is strained across its polar axis, changing the strain along b"], "lab_check": "No measured wall energy, barrier or binding energy was found for HfO₂ or ZrO₂, so these values are unchecked. Of the first twelve 180° walls calculated in Hf₀.₅Zr₀.₅O₂, the main method's lowest is the one that is locally Pbca, which is the one that has been imaged (PMC8814215). That is a weak test, since earlier calculations agree. A preprint's line scans find more La at two of HfO₂'s walls than in the domains (arXiv:2603.15041), and our mark, set beforehand, was that La paired with a vacancy binds by over 0.05 eV at more than half of the walls. It does so at four of the six that were calculated, one of them by only 0.07 eV, and the other two give no binding, since the vacancy hops. That too is weak, as it tests only a sign, and our rule for telling a hop was settled after those runs.", "doubts": ["Some of these results are doubtful; see the notes after them."], "wall_energy_mJ_per_m2": {"r²SCAN+rVV10": -79.1, "r²SCAN": -67.3, "PBEsol": -69.6, "LDA": -78.3, "HSE06": -59.5}, "barrier_to_one_step_mJ_per_m2": {"r²SCAN+rVV10": 186.5, "r²SCAN": 192.0, "PBEsol": 183.2, "LDA": 199.1, "HSE06": 216.5}, "agreement": "The methods agree on the sign of the wall's energy, and span 25% of the largest value. The methods agree on the sign of the barrier, and span 15% of the largest value.", "frame": "The wall lies in the xy plane, with the domain A above it and B below, and a step moves it upwards, so that B grows. From the non-polar parent, A's cations are shifted against its anions towards +x, and B's towards −x, and at a 90° wall both towards +z as well. A row is a line of atoms along x.", "in_r²SCAN+rVV10": {"single_domain": {"lattice_Å": {"a": 5.231, "b": 4.867, "c": 5.095}, "tensile_stress_GPa": {"a": -4.0, "b": -10.9, "c": 0.0}, "change_of_polarisation_as_the_wall_passes_by_Berry_phases_µC_per_cm2": 133.0}, "expansion_across_the_wall_pm": -4, "offset_of_A's_cation_lattice_from_B's_along_x_and_y_pm": [-10, 0], "rows_across_the_wall": {"columns": "element, height above the wall (Å), shift along x (Å) from the middle of its four cations in the cubic parent", "rows": ["O -7.3 0.616", "O -7.3 0.618", "O -4.9 -0.010", "O -4.9 -0.011", "O -2.4 0.637", "O -2.4 0.649", "O 0.0 0.017", "O 0.0 -0.017", "O 2.4 -0.650", "O 2.4 -0.638", "O 4.9 0.011", "O 4.9 0.010", "O 7.3 -0.618", "O 7.3 -0.616"]}, "bonds_and_charges": {"about": "An ion's neighbours are the counter-ions within 1.27 times the mean of its three shortest bonds.", "in_a_domain": {"O": {"least_and_most_Bader_charge": [-1.37, -1.36]}, "Hf": {"ions_by_number_of_neighbours": {"7": 4}, "shortest_mean_longest_bond_Å": [2.006, 2.131, 2.202], "least_and_most_Bader_charge": [2.73, 2.73]}}, "within_2.9_Å_of_the_wall": {"O": {"least_and_most_Bader_charge": [-1.37, -1.35]}, "Hf": {"ions_by_number_of_neighbours": {"7": 4}, "shortest_mean_longest_bond_Å": [2.006, 2.13, 2.195], "least_and_most_Bader_charge": [2.72, 2.72]}}, "the_same_at_the_top_of_the_step": {"Hf": {"ions_by_number_of_neighbours": {"6": 2, "7": 4}, "shortest_mean_longest_bond_Å": [1.982, 2.119, 2.201], "least_and_most_Bader_charge": [2.71, 2.72]}, "O": {"least_and_most_Bader_charge": [-1.37, -1.35]}}}, "step": {"wall's_area_in_the_cell_Å2": 26.7, "images'_energies_meV": [0, 98, 308, 122, 76, 310, 196, 37, 0], "share_of_the_step's_dipole_by_formal_charges": [0.0, 0.08, 0.27, 0.44, 0.55, 0.73, 0.86, 0.96, 1.0], "furthest_move": "O, by 1.14 Å", "order": "The cell's 2 moving rows go partly out of step.", "field_that_would_tilt_every_image_below_the_start_to_first_order_MV_per_cm": 11.0}}, "in_r²SCAN": {"lattice_Å": {"a": 5.246, "b": 4.879, "c": 5.11}, "tensile_stress_GPa": {"a": -3.8, "b": -11.0, "c": 0.0}, "change_of_polarisation_as_the_wall_passes_by_Berry_phases_µC_per_cm2": 135.4}, "in_PBEsol": {"lattice_Å": {"a": 5.228, "b": 4.867, "c": 5.095}, "tensile_stress_GPa": {"a": -3.8, "b": -10.4, "c": 0.0}, "change_of_polarisation_as_the_wall_passes_by_Berry_phases_µC_per_cm2": 132.7}, "band_edges": {"about": "On the k-mesh, with the potentials lined up in the middles of the domains.", "r²SCAN+rVV10": {"gap_of_a_single_domain_eV": 4.931, "gap_of_the_cell_with_walls_eV": 4.895, "shifts_of_its_valence_and_conduction_edges_eV": [-0.01, -0.05]}, "HSE06": {"gap_of_a_single_domain_eV": 6.075, "gap_of_the_cell_with_walls_eV": 6.035, "shifts_of_its_valence_and_conduction_edges_eV": [-0.02, -0.06]}}, "structure_in_r²SCAN+rVV10": {"about": "The atoms within 5.5 Å of the plane where the domains were joined, in Å.", "cell": [[5.095, 0.0, 0.0], [0.0, 5.231, 0.0], [0.0, 0.0, 53.451]], "atoms": ["O 1.317 1.364 -4.616", "O 3.865 1.251 -4.616", "O 1.316 3.983 -5.085", "O 3.864 3.864 -5.085", "Hf 0.055 2.801 -3.736", "Hf 2.603 -0.186 -3.736", "O -0.589 1.968 -2.021", "O 1.959 0.647 -2.021", "O -0.577 4.580 -2.820", "O 1.971 3.266 -2.820", "Hf 0.040 0.189 -1.106", "Hf 2.588 2.426 -1.106", "O 1.294 1.378 0.248", "O 3.842 1.237 0.248", "O 1.261 3.852 -0.253", "O 3.809 3.994 -0.253", "Hf -0.033 2.804 1.100", "Hf 2.515 -0.189 1.100", "O 0.584 1.965 2.815", "O 3.132 0.650 2.815", "O 0.596 4.584 2.016", "O 3.144 3.263 2.016", "Hf -0.048 0.185 3.731", "Hf 2.500 2.430 3.731", "O 1.239 1.248 5.080", "O 3.786 1.367 5.080", "O 1.238 3.867 4.611", "O 3.786 3.980 4.611"]}, "notes_on_the_results": {"doubts": ["In r²SCAN: The band passes a form that lies at least 44 meV below both its ends (12% of its height), which the values leave out.", "In PBEsol: The band passes a form that lies at least 34 meV below both its ends (10% of its height), which the values leave out."]}, "run_times": ["r²SCAN+rVV10 relaxation of the unit cell in our DFT code, with starts or steps proposed by the learned potential PET-MAD, and its Berry phases, 2 runs (12 atoms): 73 to 113 s each on 8 vCPUs (AMD EPYC).", "r²SCAN+rVV10 relaxations and elastic bands of a clean wall in our DFT code, with starts or steps proposed by the learned potential PET-MAD and a rough term for long-range fields (132 atoms): 4,192 s on 16 vCPUs (Intel Xeon 6975P-C).", "r²SCAN+rVV10 single points in our DFT code, with a search for lower electronic states (132 atoms): 1,965 s on 16 vCPUs (Intel Xeon).", "LDA relaxation of the unit cell in our DFT code, with starts or steps proposed by the learned potential PET-MAD, and its Berry phases, 2 runs (12 atoms): 55 to 197 s each on 8 vCPUs (AMD EPYC, Intel Xeon).", "LDA single points in our DFT code, with a search for lower electronic states (132 atoms): 858 s on 16 vCPUs (Intel Xeon).", "HSE06 relaxation of the unit cell in our DFT code, with starts or steps proposed by the learned potential PET-MAD, 2 runs (12 atoms): 63 to 112 s each on 8 vCPUs (AMD EPYC, Intel Xeon).", "HSE06 single points in our DFT code, with a search for lower electronic states (132 atoms): 11,090 s on 32 vCPUs (Intel Xeon).", "r²SCAN relaxation of the unit cell in our DFT code, with starts or steps proposed by the learned potential PET-MAD, and its Berry phases, 2 runs (12 atoms): 61 to 108 s each on 8 vCPUs (AMD EPYC, Intel Xeon).", "r²SCAN relaxations and elastic bands of a clean wall in our DFT code, with starts or steps proposed by the learned potential PET-MAD and a rough term for long-range fields (132 atoms): 6,671 s on 16 vCPUs (Intel Xeon).", "r²SCAN single points in our DFT code, with a search for lower electronic states (132 atoms): 1,414 s on 16 vCPUs (Intel Xeon 6975P-C).", "PBEsol relaxation of the unit cell in our DFT code, with starts or steps proposed by the learned potential PET-MAD, and its Berry phases, 2 runs (12 atoms): 63 to 129 s each on 8 vCPUs (AMD EPYC, Intel Xeon).", "PBEsol relaxations and elastic bands of a clean wall in our DFT code, with starts or steps proposed by the learned potential PET-MAD and a rough term for long-range fields (132 atoms): 6,281 s on 16 vCPUs (AMD EPYC 9755).", "PBEsol single points in our DFT code, with a search for lower electronic states (132 atoms): 379 s on 16 vCPUs (Intel Xeon 6975P-C)."]}